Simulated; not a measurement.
{"what": "Modifying a surface, as before an etch: added HF, on bare rutile SnO₂(110)", "coverage": "4 HF molecules in the cell, which is 3.1 per nm², or 2/3 for each (1×1) cell of the unreconstructed face", "series": "The coverage changes, through 1, 2, 3, 4, 6 and 9 in the cell.", "method": "Plane-wave PAW DFT in our DFT code, with a smooth cutoff centred on 570 eV, a Γ-centred 2×2 mesh, a dipole correction, and Gaussian smearing of 0.02 eV, extrapolated to zero. Slabs and gases were relaxed in r²SCAN+rVV10. RPBE, rev-vdW-DF2 and HSE06 are single points on the r²SCAN+rVV10 structures and lattice, and of those only rev-vdW-DF2 has dispersion. The cell keeps the untreated lattice, so a modified layer can be strained. Energies have no zero-point, thermal or spin–orbit terms, and none is a barrier. Each slab's energy had a search for lower electronic states, spin-polarised ones included (a lighter one in HSE06). Each gas is the lowest of a few shapes, in each functional's own lowest spin, which needn't be the measured ground state.", "starting_surface": "Sn₄₈O₉₆, over 128.8 Å². The slab was cut from the bulk crystal, with 4 trilayers, of which the lowest 2 are held. Its back is bare and relaxed. Binding on this face changes with the number of layers. On the bare slab, split water is bound about 0.1 eV (6%) more weakly than with five or six.", "search": "Basin hopping with short anneals, on the learned potentials PET-MAD-XS and PET-MAD-S (1.6), which have no spin, tried 8,895 structures, with the added atoms on the surface, in its bonds and beneath it. The lowest structures at a lower coverage (repeated at other sites) and with other added elements were also tried here, first on a learned potential. The surface's own atoms could move, but none was added or lost. A structure didn't count if a molecule had come off (but for a hydride that hydrogen bonds hold), if two like added atoms had bonded, if one lay among the held atoms, or if it stood over 6 Å above the starting top. DFT calculated 16 of them and relaxed 11, with PET-MAD-S choosing the optimiser's steps. The lowest in this cell needn't be the real surface's form, nor one that it can reach.", "known_errors": "This surface's values haven't been checked against measurements. On elemental metals, r²SCAN+rVV10 overbound 14 measured adatoms by a mean 12% of their bonds (0.41 eV), and RPBE erred by 5%. Against nine measured enthalpies of reactions among main-group gases, the bare electronic energies were off by a mean 2% (0.16 eV) in r²SCAN+rVV10, 8% in RPBE, 5% in rev-vdW-DF2 and 2% in HSE06. Against four of tungsten's fluorides, which also lack spin–orbit coupling, r²SCAN+rVV10 overbound by a mean 7% (0.9 eV). Removal energies haven't been checked against measurements, and aren't etch rates. They can jump by several eV between coverages, with how well the hole heals. Of about 1,600 whose remaining atoms another calculation also reached, a fifth were over 10% lower with the rest in its lowest known form. RPBE's removal energies can be far below the others'. In one test each on Si, TiN and HfO₂, relaxing the slabs in RPBE at its own volume raised them by 1, 5 and 19% (up to 0.65 eV), which closed under a fifth of that difference. A second search, twice as hard and from another seed, ended over 0.05 eV a cell above or below the first in 3 of 78 plain overlayers, and in 33 of 76 rebuilt layers. Those 33 differed by a median 3% of the mean reaction energy (0.04 eV), and four by over 10%. On the same structures and one k-point, VASP differed from our DFT code by a mean 0.7% in both 173 reaction energies (0.01 eV) and 100 removal energies (0.03 eV).", "lowest_structure_in_r²SCAN+rVV10": "The added atoms lie on the surface, and break none of its back bonds. Still whole: 0 of the 4 HF.", "reaction_energies_eV (negative is downhill)": [{"reaction": "HF(g) → HF(surface, split or whole)", "mean_from_the_starting_surface": {"r²SCAN+rVV10": -2.21, "RPBE": -1.4, "rev-vdW-DF2": -1.86, "HSE06": -1.9}, "methods_on_its_sign": "they agree", "mean_from_3_to_4_in_the_cell": {"r²SCAN+rVV10": -1.98, "RPBE": -1.16, "rev-vdW-DF2": -1.66, "HSE06": -1.63}}], "taking_off_an_atom": {"about": "The energy to take one atom of the surface into the gas, alone or with ligands from within 5 Å. PET-MAD-S ranked up to 12 unlike atoms that have enough within that reach, mostly with only their own and the nearest others, and DFT relaxed what the easiest of those left behind. That had no further search, so each value is an upper bound on its reaction's energy in this cell. A lone atom was taken from a modified site. Bonds and moves are net changes, since a like atom can drop into the hole. Only these products were tried.", "from_this_surface": [{"leaves_as": "SnF₄(g)", "its_unpaired_electrons_in_r²SCAN+rVV10": 0, "energy_eV": {"r²SCAN+rVV10": 8.94, "RPBE": 5.32, "rev-vdW-DF2": 7.53, "HSE06": 7.59}, "methods_on_the_sign": "they agree", "bonds_cut": {"Sn–O": 6, "Sn–F": 4}, "its_ligands": "It had none of its 4 ligands, and took 4 from other atoms.", "atoms_tried": 1, "largest_move_of_the_rest_Å": 1.57}, {"leaves_as": "H₂O(g)", "its_unpaired_electrons_in_r²SCAN+rVV10": 0, "energy_eV": {"r²SCAN+rVV10": 3.74, "RPBE": 2.75, "rev-vdW-DF2": 3.36, "HSE06": 3.37}, "methods_on_the_sign": "they agree", "bonds_cut": {"Sn–O": 3, "O–H": 2}, "net_bonds_gained_by_the_rest": {"Sn–F": 2}, "its_ligands": "It had none of its 2 ligands, and took 2 from other atoms.", "atoms_tried": 5, "largest_move_of_the_rest_Å": 2.61}]}, "the_modified_layer": {"about": "All in r²SCAN+rVV10, as means over each group. For the surface's own atoms, two numbers are the values before and after the modification. Bonds are judged by distance. A back bond joins two of the starting surface's atoms, other than H and terminal groups, and counts as broken once it's 25% longer or another atom has gone into it. ICOHP (more negative for a stronger covalent bond, and not a bond energy) and the bond order ICOBI come from our DFT code's own, still provisional projection, and compare only between bonds of the same elements. Bader's charges are left out where their basins are in doubt. Löwdin's depend on the projection, and show only trends.", "added_atoms": [{"atoms": "4 F, bonded to 1 Sn", "height_over_those_Å": 1.9, "Bader_charge_e": -0.75, "Löwdin_charge_e": -0.55, "F–Sn": {"length_Å": 1.961, "ICOHP_eV": -5.26, "ICOBI": 0.5}}, {"atoms": "4 H, bonded to 1 O", "height_over_those_Å": 0.47, "Bader_charge_e": 0.65, "Löwdin_charge_e": 0.42, "H–O": {"length_Å": 0.985, "ICOHP_eV": -9.15, "ICOBI": 0.74}}], "lowest_and_highest_added_atom_over_the_starting_top_Å": [0.46, 0.48], "mean_distance_to_the_nearest_like_added_atom_Å": {"H": 3.15, "F": 3.18}, "the_surface's_atoms": [{"atoms": "4 O, bonded to 1 H of the added atoms", "rise_Å": -0.01, "Bader_charge_e": [-1.22, -1.26], "change_of_Löwdin_charge_e": 0.11, "back_bonds_an_atom": {"before": 2.0, "kept": 2.0}, "kept_back_bonds": {"to": "Sn", "length_Å": [1.978, 2.104], "ICOHP_eV": [-6.07, -4.21], "ICOBI": [0.688, 0.456]}}, {"atoms": "4 Sn, bonded to 1 F of the added atoms", "rise_Å": 0.15, "Bader_charge_e": [2.53, 2.64], "change_of_Löwdin_charge_e": 0.03, "back_bonds_an_atom": {"before": 5.0, "kept": 5.0}, "kept_back_bonds": {"to": "O", "length_Å": [2.035, 2.078], "ICOHP_eV": [-5.0, -4.54], "ICOBI": [0.572, 0.482]}}], "broken_back_bonds_in_the_cell": 0}, "levels_eV": {"about": "The edges are the highest filled and lowest empty levels on the mesh, from the vacuum over the top face. The whole slab's are often states of its untreated back, so the upper half's take only levels with a third or more of their weight above about the starting slab's middle, and can jump by 1 eV or more as a level crosses that share. They are a thin slab's, which may be surface states, and aren't the bulk's ionisation energy or electron affinity.", "edges": {"r²SCAN+rVV10": {"before": {"whole_slab": [-7.85, -6.41], "upper_half": [-7.85, -6.41]}, "after": {"whole_slab": [-8.0, -6.49], "upper_half": [-8.15, -5.87]}}, "HSE06": {"before": {"whole_slab": [-8.66, -6.23], "upper_half": [-8.66, -6.23]}, "after": {"whole_slab": [-8.81, -6.3], "upper_half": [-9.02, -5.65]}}}, "rise_of_the_vacuum_level_over_the_held_atoms'_potential": {"r²SCAN+rVV10": 0.15, "RPBE": 0.22, "rev-vdW-DF2": 0.19, "HSE06": 0.15}}, "other_structures": {"others_that_r²SCAN+rVV10_relaxed_to_within_0.01_to_0.2_eV_a_cell": 2, "some_with_other_sites_or_bonds (which needn't be the next lowest)": [{"r²SCAN+rVV10_energy_above_this_one_eV_a_cell": 0.37, "added_atoms": "4 H bonded to 1 O; 3 F bonded to 1 Sn; 1 F bonded to 2 Sn. Broken bonds of the surface's own: 2. New ones: 1."}]}, "structure": {"about": "Relaxed in r²SCAN+rVV10, in Cartesian Å, and without its 102 deepest atoms.", "cell": [[11.709, 0.0, 0.0], [4.018, 10.997, 0.0], [0.0, 0.0, 32.0]], "added": ["F 3.01 6.87 15.37", "F 6.86 1.37 15.37", "F 5.62 8.69 15.37", "F 9.46 3.19 15.37", "H 13.69 8.38 15.35", "H 5.82 2.88 15.34", "H 8.40 4.68 15.34", "H 4.56 10.18 15.34"], "others": ["O 4.07 10.89 14.87", "O 7.91 5.39 14.87", "O 5.33 3.58 14.87", "O 13.19 9.08 14.87", "O 2.64 1.80 14.86", "O 10.50 7.30 14.86", "O 11.81 2.66 13.65", "O 7.97 8.16 13.65", "O 2.70 4.48 13.65", "O 10.57 9.98 13.65", "Sn 1.34 0.98 13.62", "Sn 9.21 6.48 13.62", "Sn 3.86 2.74 13.61", "Sn 11.72 8.24 13.61", "O 9.20 0.80 13.61", "O 5.35 6.29 13.61", "Sn 6.53 4.61 13.50", "Sn 14.39 10.11 13.50", "Sn 3.28 6.47 13.47", "Sn 7.12 0.97 13.47", "Sn 9.75 2.80 13.47", "Sn 5.90 8.30 13.47", "O 6.54 10.29 13.37", "O 10.38 4.79 13.37", "O 12.91 6.55 13.37", "O 5.04 1.05 13.37", "Sn 12.40 4.59 13.28", "Sn 8.55 10.09 13.28", "O 3.85 8.45 13.26", "O 7.69 2.95 13.26", "O 11.68 0.14 12.27", "O 7.83 5.64 12.27", "O 12.98 9.24 12.27", "O 5.12 3.74 12.27", "O 2.53 1.96 12.20", "O 10.39 7.46 12.20", "O 3.32 6.37 11.40", "O 7.16 0.87 11.40", "O 9.82 2.73 11.40", "O 5.98 8.23 11.40", "O 12.44 4.53 11.30", "O 8.59 10.03 11.30"]}, "run_times": ["r²SCAN+rVV10 relaxation of the starting surface in our DFT code, with other functionals' single points (144 atoms): 1,096 s on 16 vCPUs (AMD EPYC).", "r²SCAN+rVV10 relaxations of a gas in our DFT code, with other functionals' single points, 3 runs (2 to 5 atoms): 247 to 1,851 s each on 8 vCPUs (AMD EPYC, Intel Xeon).", "relaxations with the treatment undone, on the learned potential PET-MAD-S (1.6): 63 s on 16 vCPUs (Intel Xeon).", "HSE06 single points in our DFT code, from r²SCAN+rVV10's states, 2 runs (144 to 149 atoms): 2,772 to 3,233 s each on 32 vCPUs (AMD EPYC, AMD EPYC 9755).", "basin hopping on the learned potentials PET-MAD-XS and PET-MAD-S (1.6), 2 runs (152 atoms): 4,039 to 4,803 s each on 16 vCPUs (AMD EPYC, Intel Xeon).", "r²SCAN+rVV10 relaxations of a coverage's candidates in our DFT code, with other functionals' single points (152 atoms): 3,318 s on 16 vCPUs (AMD EPYC).", "relaxations with a learned potential, and not DFT, 3 runs (152 atoms): 1 to 3 s each on one shared H100.", "r²SCAN+rVV10 relaxations of the surfaces that products leave behind, in our DFT code, with other functionals' single points (147 atoms): 5,191 s on 16 vCPUs (Intel Xeon)."]}